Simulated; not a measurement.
{"formula": "As2Te2O9", "space_group": "Cc", "property": "relaxed structure and formation energy", "method": {"name": "r²SCAN", "program": "our DFT code", "known_error": "On oxides and halides in our tests, it missed measured formation enthalpies by 0.07 eV per atom and volumes by 1% on average. Its competing phases and elements may have used any of our builds. Put on one zero, their energies agreed within 0.13 meV per atom in nine of ten, but about one magnetic run in fifty ended in another state."}, "notes": ["A learned potential took the relaxation's first steps, and DFT finished it. No distortion of lower symmetry was looked for, except any that an order of spins or orbitals brings, so the crystal may be unstable against one.", "The values with spin–orbit coupling rest on a further run, with no atom moved. All the others leave it out. In our tests on six compounds, our DFT code and VASP differed by 0.01 eV per atom on average in the coupling's effect on the formation energy.", "The hull is built from a list of measured and predicted phases of these elements, in the same method. Most of those were relaxed by a learned potential and then loosely by DFT, which in a few left the potential's cell as it was.", "A label such as As1 counts that element's sites, in the structure's order.", "Our list of phases has no other structure of this formula, so none was compared.", "The gap in r²SCAN is typically 20 to 30% too narrow, by our tests."], "values": {"formation_energy_eV_per_atom": -1.153, "energy_above_hull_meV_per_atom": 9, "cohesive_energy_eV_per_atom": 3.91, "band_gap_eV": 3.58, "gap_is_direct": false, "least_direct_gap_eV": 3.72, "density_g_per_cm3": 4.87, "volume_Å3_per_atom": 14.41, "magnetic_order": "none", "formation_energy_with_spin_orbit_eV_per_atom": -1.142, "band_gap_with_spin_orbit_eV": 3.5, "least_direct_gap_with_spin_orbit_eV": 3.64, "dimensions_of_bonding": 3, "is_polar": true, "nearest_neighbours_Å": {"As–O": 1.68, "Te–O": 1.91}, "neighbours": {"As1 and As2": "4 O at 1.68 to 1.70 Å [AsO₄ tetrahedron, angles 106 to 113°]", "Te1 and Te2": "5 O at 1.91 to 2.23 Å", "O1, O2, O3, O4, O5, O6, O7 and O8": "1 As at 1.68 to 1.70 Å and 1 Te at 2.04 to 2.23 Å (As–O–Te 113 to 144°)", "O9": "2 Te at 1.91 and 1.92 Å (139° apart)"}, "lowest_mixture_of_other_formulas": [{"formula": "As2Te3O11", "space_group": "P-1", "share_of_atoms": 0.821, "formation_energy_eV_per_atom": -1.152, "structure_is_from": "the Materials Project"}, {"formula": "As2O5", "space_group": "P2_12_12_1", "share_of_atoms": 0.179, "formation_energy_eV_per_atom": -1.209, "structure_is_from": "the Materials Project"}], "energy_above_that_mixture_meV_per_atom": 9}, "structure": {"cell": {"a": 5.562, "b": 14.016, "c": 9.927, "beta": 104.42}, "sites": [["As", "4a", 0, 0.0935, 0], ["As", "4a", 0.0626, 0.1878, 0.586], ["Te", "4a", 0.0276, 0.4645, 0.0559], ["Te", "4a", 0.2635, 0.2079, 0.2923], ["O", "4a", 0.0128, 0.1951, 0.4107], ["O", "4a", 0.0156, 0.2067, 0.9474], ["O", "4a", 0.0345, 0.294, 0.6602], ["O", "4a", 0.0881, 0.0924, 0.1769], ["O", "4a", 0.1932, 0.02, 0.9412], ["O", "4a", 0.2073, 0.4481, 0.4397], ["O", "4a", 0.3555, 0.1456, 0.6459], ["O", "4a", 0.3607, 0.3893, 0.1312], ["O", "4a", 0.483, 0.1121, 0.391]], "relaxed_in": "r²SCAN", "before_relaxation": {"source": "a guess, made by putting other elements into another crystal's structure, and relaxing or resizing it with learned potentials", "space_group": "Cc", "cell": {"a": 5.555, "b": 14.046, "c": 9.939, "beta": 103.87}, "sites": [["As", "4a", 0, 0.0955, 0], ["As", "4a", 0.0626, 0.1873, 0.588], ["Te", "4a", 0.0264, 0.4656, 0.0554], ["Te", "4a", 0.2634, 0.2077, 0.2939], ["O", "4a", 0.0124, 0.1934, 0.4133], ["O", "4a", 0.0156, 0.2095, 0.9497], ["O", "4a", 0.0387, 0.2936, 0.6623], ["O", "4a", 0.0837, 0.0928, 0.1761], ["O", "4a", 0.1969, 0.0238, 0.9401], ["O", "4a", 0.2102, 0.4472, 0.4384], ["O", "4a", 0.354, 0.144, 0.6458], ["O", "4a", 0.3573, 0.3879, 0.1334], ["O", "4a", 0.4815, 0.1094, 0.3882]]}}, "notes_on_the_results": {"notes": ["Through its 4 O, each As shares corners with 4 Te. Through its 5 O, each Te shares corners with 4 As and 1 Te (Te–O–Te 139°).", "The formation energy is relative to black As (not its usual form), trigonal Te and O₂ molecules.", "The relaxed crystal is itself among the listed phases, one built by analogy with a form of P₂Te₂O₉.", "No moments survive from a start with parallel spins.", "The band gap is indirect, from the zone-boundary point k = (0, 1, 0) to Γ. The least direct gap lies at Γ. Here k is in the reciprocal axes of the conventional cell."]}, "run_times": {"relaxation_and_ground_state": ["The learned potential PET-MAD, first guess at the structure, which DFT may not use (26 atoms): 28 s on 4 vCPUs (AMD EPYC).", "Our DFT code, r²SCAN single point, 2 runs (26 atoms): 18 s (30 k-points, spin-polarised) and 25 s (120 k-points) on 16 vCPUs (AMD EPYC).", "Our DFT code, r²SCAN single point (26 atoms, 16 k-points): 16 s on 4 vCPUs (AMD EPYC).", "Our DFT code, r²SCAN relaxation (26 atoms, 30 k-points, 7 steps): 23 s on 16 vCPUs (AMD EPYC).", "Our DFT code, r²SCAN single point with band energies (26 atoms, 30 k-points, bands at 65 k-points): 29 s on 16 vCPUs (AMD EPYC).", "Our DFT code, r²SCAN single point with band energies (26 atoms, 30 k-points, bands at 10 k-points): 31 s on 4 vCPUs (AMD EPYC).", "Our DFT code, r²SCAN+SOC single point with band energies (26 atoms, 16 k-points, bands at 10 k-points): 25 s on 16 vCPUs (AMD EPYC).", "Together these used 37 vCPU-minutes."]}}